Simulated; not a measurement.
{"formula": "Sc11Mg9Ni4", "space_group": "Cmmm", "property": "relaxed structure and formation energy", "method": {"name": "r²SCAN", "program": "dft", "known_error": "On alloys and other crystals with few anions or none in our tests, it missed measured formation enthalpies by 0.05 eV per atom and volumes by 1.5% on average. Its competing phases and elements may have used any of our builds. Put on one zero, their energies agreed within 0.13 meV per atom in nine of ten, but about one magnetic run in fifty ended in another state."}, "notes": ["A learned potential took the relaxation's first steps, and DFT finished it. No distortion of lower symmetry was looked for, except any that an order of spins or orbitals brings, so the crystal may be unstable against one.", "The hull is built from a list of measured and predicted phases of these elements, in the same method. Most of those were relaxed by a learned potential and then loosely by DFT, which in a few left the potential's cell as it was.", "In our tests the cohesive energies of 22 transition metals missed by 0.4 eV per atom on average, and a compound carries its elements' errors in proportion.", "The states at the Fermi level are averaged over about 0.1 eV.", "A label such as Sc1 counts that element's sites, in the structure's order.", "The formation energy is relative to hcp Sc (ferromagnetic in r²SCAN, unlike the real metal; the moments lower that metal by about 40 meV per Sc atom), hcp Mg and ferromagnetic fcc Ni.", "Our list of phases has no other structure of this formula, so none was compared."], "caution": "Some of these results are doubtful; see the notes after them.", "values": {"formation_energy_eV_per_atom": -0.189, "energy_above_hull_meV_per_atom": 11, "cohesive_energy_eV_per_atom": 3.45, "band_gap_eV": 0.0, "states_at_fermi_level_per_eV_per_atom": 0.94, "unenhanced_sommerfeld_coefficient_mJ_per_K2_per_mol_of_atoms": 2.22, "density_g_per_cm3": 3.18, "volume_Å3_per_atom": 20.66, "magnetic_order": "antiferromagnetic", "kind_of_order_is_decided_in_this_method": false, "net_moment_μB_per_formula_unit": 0.0, "dimensions_of_bonding": 3, "is_polar": false, "nearest_neighbours_Å": {"Sc–Ni": 2.57, "Mg–Ni": 2.93, "Sc–Mg": 2.99}, "neighbours": {"Sc1": "8 Mg at 3.08 Å and 4 Sc (2 at 3.19 and 2 at 3.33 Å) [cuboctahedron]", "Sc2": "4 Ni at 2.75 Å, 6 Mg (2 at 3.11 and 4 at 3.22 Å) and 4 Sc (2 at 3.33 and 2 at 3.59 Å)", "Sc3": "8 Mg (4 at 3.16 and 4 at 3.18 Å) and 5 Sc (1 at 3.19, 2 at 3.33 and 2 at 3.61 Å)", "Sc4": "4 Ni at 2.72 Å, 6 Mg (2 at 3.19 and 4 at 3.31 Å) and 4 Sc (2 at 3.33 and 2 at 3.54 Å)", "Sc5": "2 Ni at 2.57 Å (81° apart), 6 Mg (2 at 2.99, 2 at 3.04 and 2 at 3.29 Å) and 6 Sc at 3.33 to 3.61 Å", "Mg1": "4 Ni at 2.95 Å, 8 Sc (4 at 3.11 and 4 at 3.19 Å) and 2 Mg at 3.33 Å", "Mg2 and Mg3": "3 Mg at 3.00 to 3.33 Å, 8 Sc at 2.99 to 3.31 Å and 1 Ni at 2.93 to 3.08 Å [distorted anticuboctahedron]", "Ni": "6 Sc (2 at 2.57, 2 at 2.72 and 2 at 2.75 Å) and 3 Mg (1 at 2.93, 1 at 2.95 and 1 at 3.08 Å)"}, "shortest_distances_of_other_pairs_Å": {"Ni–Ni": 3.33}, "lowest_mixture_of_other_formulas": [{"formula": "Sc9Mg5Ni4", "space_group": "P4/mmm", "share_of_atoms": 0.75, "formation_energy_eV_per_atom": -0.255, "structure_is_by_analogy": true}, {"formula": "ScMg3", "space_group": "P6_3/mmc", "share_of_atoms": 0.167, "formation_energy_eV_per_atom": -0.033, "structure_is_from": "the Materials Project"}, {"formula": "ScMg", "space_group": "Pm-3m", "share_of_atoms": 0.083, "formation_energy_eV_per_atom": -0.039, "structure_is_from": "the Materials Project"}], "energy_above_that_mixture_meV_per_atom": 11}, "structure": {"cell": {"a": 14.102, "b": 21.1, "c": 3.333}, "sites": [["Sc", "2a", 0, 0, 0], ["Sc", "4g", 0.3139, 0, 0], ["Sc", "4i", 0, 0.151, 0], ["Sc", "4i", 0, 0.3713, 0], ["Sc", "8p", 0.2446, 0.3345, 0], ["Mg", "2c", 0.5, 0, 0.5], ["Mg", "8q", 0.1069, 0.2563, 0.5], ["Mg", "8q", 0.1503, 0.071, 0.5], ["Ni", "8q", 0.1461, 0.4001, 0.5]], "relaxed_in": "r²SCAN", "before_relaxation": {"source": "a calculated one from the Alexandria database", "space_group": "Cmmm", "cell": {"a": 14.114, "b": 21.13, "c": 3.34}, "sites": [["Sc", "2a", 0, 0, 0], ["Sc", "4g", 0.3137, 0, 0], ["Sc", "4i", 0, 0.1515, 0], ["Sc", "4i", 0, 0.3715, 0], ["Sc", "8p", 0.2464, 0.3336, 0], ["Mg", "2c", 0.5, 0, 0.5], ["Mg", "8q", 0.107, 0.2567, 0.5], ["Mg", "8q", 0.1495, 0.0713, 0.5], ["Ni", "8q", 0.1467, 0.4002, 0.5]]}}, "notes_on_the_results": {"notes": ["The relaxed crystal is itself among the listed phases, one from Alexandria.", "The magnetic order is undecided, since the lowest states are too close to rank with confidence. DFT often gives a metal weak moments that the real one lacks, so this one's may not be real."]}, "run_times": {"relaxation_and_ground_state": ["The learned potential PET-OMat, first guess at the structure, which DFT may not use (24 atoms): 7 s on 4 vCPUs (AMD EPYC).", "r²SCAN single point, 21 runs: from 14 s (24 atoms, 64 k-points, light settings) to 5.2 min (48 atoms, 32 k-points, spin-polarised, light settings) on 4 vCPUs, summing to 47 min.", "r²SCAN single point, 11 runs (spin-polarised): from 18 s (24 atoms, 64 k-points, light settings) to 1.9 min (48 atoms, 48 k-points, light settings) on 16 vCPUs, summing to 7.0 min.", "r²SCAN single point, 3 runs (48 atoms, spin-polarised, light settings): from 4 s (40 k-points) to 5 s (32 k-points) on one H100 GPU, summing to 14 s.", "r²SCAN relaxation (24 atoms, 99 k-points, 5 steps): 27 s on 16 vCPUs (Intel Xeon).", "r²SCAN single point with band energies (48 atoms, 96 k-points, bands at 72 k-points, spin-polarised): 3.8 min on 16 vCPUs (Intel Xeon).", "Together these used 6.1 vCPU-hours and 14 s of an H100."]}}